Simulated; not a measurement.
{"reaction": "GaCl2(NEtMe) → GaCl2 + NEtMe", "what": "Loss of NEtMe from dichloro(ethylmethylamido)gallium as a radical, in the gas", "ligands": {"NEtMe": "ethylmethylamido"}, "about": "Each species is calculated as one uncharged molecule in vacuum, in its lowest form found, whatever its form in a real solid, liquid or vapour. Molecules are chosen to fill series, and some have never been made.", "series": ["Loss of NEtMe from MCl2(NEtMe) as a radical, in the gas", "Loss of X from GaCl2X as a radical, in the gas", "Loss of NEtMe from Ga(NEtMe)Z2 as a radical, in the gas"], "method": {"program": "The DFT code, in Gaussian basis sets, with all electrons and scalar relativity (X2C).", "structures": "Shapes, conformers and spins were searched with the learned potential OrbMol-v2. The lowest few of each spin were then relaxed in PBE0-D3(BJ), which also gave the harmonic vibrations. That used x2c-TZVPPall on C and H, and the energies' basis on other atoms.", "energies": "Single points on those structures, each with a search for lower electronic states, in x2c-TZVPPall (quadruple zeta from K on) with added diffuse functions, and with no counterpoise correction. Open shells are unrestricted, and so is a singlet where that lowers it. Each species has the spin that is lowest in ωB97M-V, which is the main method. ωB97M(2) is a double hybrid.", "CCSD(T)": "On restricted Hartree–Fock orbitals, in x2c-TZVPPall, plus MP2's change on going to x2c-QZVPPall with added diffuse functions. Hf to Hg instead have cc-pwCVTZ-PP and cc-pwCVQZ-PP, with core potentials. The valence is correlated, with any shells just under it, and the rest is frozen. It isn't extrapolated to a complete basis.", "thermal_terms": "An ideal gas at 1 bar, of rigid rotors with PBE0-D3(BJ)'s unscaled harmonic vibrations. The entropy of modes under about 100 cm⁻¹ is damped by Grimme's formula. Only one conformer counts, so entropies and free energies of floppy molecules are rough. All the methods share these terms, and the spin–orbit shift.", "charges_and_bond_orders": "Intrinsic charges and spin populations come from the DFT code's own form of intrinsic atomic orbitals, and bond orders are Wiberg–Mayer indices in similar orbitals.", "spin_orbit_coupling": "Only degenerate radicals' first-order lowering is counted, from their PBE0 orbitals, or for a free atom from the DFT code's built-in PBE atom."}, "check_against_measurements": "This reaction counts as unchecked, as the check had too few cases like it. On 36 measured main-group bond enthalpies (nearly all to H, halogens or alkyls, and none of them to Ga or In), ωB97M-V is off by a mean of 10 kJ/mol (3.1%), and passes the marks that were set beforehand.", "check_of_the_search": "Of 139 random reactions that were searched again, with 2.5 times the effort and other random starts, 0 of 263 species and 2 of 32 saddles came out over 4 kJ/mol lower. The largest fall in a barrier was 41 kJ/mol (13%). The reaction enthalpies moved by a mean of 0.1 kJ/mol (0.04%). That leaves out 1 whose repeat hadn't ended.", "products_less_reactants": {"enthalpy_at_298_K_kJ_per_mol": {"ωB97M-V": 304.5, "PBE0-D3(BJ)": 292.3, "r²SCAN-D4": 281.2, "ωB97M(2)": 318.8, "CCSD(T)": 323.2}, "agreement": "The 5 values agree on its sign. They span 42 kJ/mol, or 14% of ωB97M-V's.", "its_parts_kJ_per_mol": {"ωB97M-V electronic energy": 317.7, "spin–orbit shift": 0.0, "PBE0-D3(BJ) zero-point energy": -14.7, "heating to 298 K": 1.5}, "PBE0-D3(BJ)_entropy_at_298_K_J_per_mol_K": 186, "ωB97M-V_Gibbs_energy_at_1_bar_kJ_per_mol": {"298 K": 249, "500 K": 210, "700 K": 172}, "D3(BJ)_dispersion's_part_of_PBE0's_value_kJ_per_mol": 13.1}, "the_broken_bond_in_PBE0-D3(BJ)": {"ligand": "NEtMe", "distances_Å": {"Ga–N": 1.786}, "bond_order": 1.0, "relaxed_force_constant_N_per_m": 414, "ligand's_intrinsic_charge_e": -0.24, "ligand's_Bader_charge_e": -0.46, "electronic_energy_to_part_the_unrelaxed_fragments_kJ_per_mol": 316, "their_relaxation_afterwards_kJ_per_mol": {"the rest": -2, "the ligand": -10}}, "ceilings_on_the_rate": {"method": "A rough ceiling, as no path was searched: the equilibrium constant, times the rate at which the two products would rejoin if every collision of hard spheres 5 Å across did so, and at most kT/h. A barrier to rejoining, a change of spin or the need to line up makes the real rate lower, perhaps by powers of ten. It's the forward rate alone, in the high-pressure limit, so a small molecule at a reactor's pressure can be far slower, and a surface far faster. The rates aren't checked against measurements, and an error of 10 kJ/mol changes one 8-fold at 300 °C. The methods share their entropies, whose error can be tenfold too, and isn't in the spread.", "200 °C": {"log10_of_the_rate_per_s": {"ωB97M-V": -14.0, "PBE0-D3(BJ)": -12.6, "r²SCAN-D4": -11.4, "ωB97M(2)": -15.6, "CCSD(T)": -16.1}, "spread_across_methods_in_powers_of_ten": 4.6, "in_ωB97M-V": {"set_by": "the products' parting", "ΔH_kJ_per_mol": 303, "log10_of_the_prefactor_of_exp(−ΔH/RT)_per_s": 19.5}}, "300 °C": {"log10_of_the_rate_per_s": {"ωB97M-V": -8.1, "PBE0-D3(BJ)": -7.0, "r²SCAN-D4": -6.0, "ωB97M(2)": -9.4, "CCSD(T)": -9.8}, "spread_across_methods_in_powers_of_ten": 3.8, "in_ωB97M-V": {"set_by": "the products' parting", "ΔH_kJ_per_mol": 302, "log10_of_the_prefactor_of_exp(−ΔH/RT)_per_s": 19.4}}, "400 °C": {"log10_of_the_rate_per_s": {"ωB97M-V": -4.0, "PBE0-D3(BJ)": -3.1, "r²SCAN-D4": -2.2, "ωB97M(2)": -5.1, "CCSD(T)": -5.5}, "spread_across_methods_in_powers_of_ten": 3.3, "in_ωB97M-V": {"set_by": "the products' parting", "ΔH_kJ_per_mol": 301, "log10_of_the_prefactor_of_exp(−ΔH/RT)_per_s": 19.3}}}, "species": [{"species": "GaCl2(NEtMe)", "name": "dichloro(ethylmethylamido)gallium", "formula": "C3H8Cl2GaN", "spin": "singlet", "starts_relaxed": {"by the learned potential": 32, "by DFT, until clearly higher": 2}, "in_PBE0-D3(BJ)": {"bonds_to_the_centre": [{"ligand": "Cl", "count": 2, "distances_Å": {"Ga–Cl": 2.12}, "bond_order": 0.97, "relaxed_force_constant_N_per_m": 251, "ligand's_intrinsic_charge_e": -0.31}, {"ligand": "NEtMe", "count": 1, "distances_Å": {"Ga–N": 1.786}, "bond_order": 1.0, "relaxed_force_constant_N_per_m": 414, "ligand's_intrinsic_charge_e": -0.24}], "angles_degrees": {"Cl–Ga–Cl": [119], "Cl–Ga–N": [121]}, "centre's_charge_e": {"intrinsic": 0.85, "Bader": 1.62}, "dipole_moment_D": 2.83, "highest_filled_level_eV": -6.89, "orbital_gap_eV": 5.74, "zero_point_energy_kJ_per_mol": 297.6, "entropy_at_298_K_J_per_mol_K": 430, "strongest_harmonic_infrared_bands_[cm⁻¹,km/mol]": [[448, 91], [1042, 88], [1234, 70], [3002, 130], [3128, 62]], "atoms_Å": "Ga 0.000 0.000 0.000; Cl -0.678 -1.130 1.660; Cl -1.356 1.329 -0.942; C 2.937 -2.293 -0.799; C 2.626 -1.065 0.041; N 1.685 -0.150 -0.574; C 2.181 0.591 -1.710; H 2.030 -2.872 -0.982; H 3.653 -2.935 -0.282; H 3.370 -2.025 -1.764; H 2.225 -1.382 1.007; H 3.556 -0.519 0.254; H 2.439 -0.061 -2.551; H 3.079 1.160 -1.437; H 1.430 1.299 -2.061"}}, {"species": "GaCl2", "name": "gallium dichloride", "formula": "Cl2Ga", "spin": "doublet", "⟨S²⟩_in_ωB97M-V": 0.754, "starts_relaxed": {"by the learned potential": 8, "by DFT, until clearly higher": 3}, "in_PBE0-D3(BJ)": {"bonds_to_the_centre": [{"ligand": "Cl", "count": 2, "distances_Å": {"Ga–Cl": 2.154}, "bond_order": 1.04, "relaxed_force_constant_N_per_m": 208, "ligand's_intrinsic_charge_e": -0.29}], "angles_degrees": {"Cl–Ga–Cl": [119]}, "centre's_charge_e": {"intrinsic": 0.58, "Bader": 1.1}, "centre's_intrinsic_spin_population": 0.69, "dipole_moment_D": 1.74, "highest_filled_level_eV": -7.15, "orbital_gap_eV": 2.98, "zero_point_energy_kJ_per_mol": 5.3, "entropy_at_298_K_J_per_mol_K": 302, "strongest_harmonic_infrared_bands_[cm⁻¹,km/mol]": [[113, 4], [363, 22], [412, 102]], "atoms_Å": "Ga 0.000 0.000 0.000; Cl -2.016 -0.518 0.554; Cl 1.107 -1.304 -1.309"}}, {"species": "NEtMe", "name": "ethylmethylaminyl radical", "formula": "C3H8N", "smiles": "CC[N]C", "spin": "doublet", "⟨S²⟩_in_ωB97M-V": 0.754}], "run_times": ["search over shapes, conformers and spins, with the learned potential OrbMol-v2, 3 runs (3 to 15 atoms): 12 to 74 s each on 4 vCPUs (AMD EPYC, Intel Xeon).", "PBE0-D3(BJ) relaxations and vibrations, in the DFT code (15 atoms): 169 s on 8 vCPUs (AMD EPYC).", "single points in four functionals, with PBE0's charges and bond orders, in the DFT code (15 atoms): 94 s on 8 vCPUs (AMD EPYC).", "PBE0-D3(BJ) relaxations and vibrations, in the DFT code, 2 runs (3 to 12 atoms): 32 to 71 s each on 4 vCPUs (AMD EPYC).", "single points in four functionals, with PBE0's charges and bond orders, in the DFT code, 2 runs (3 to 12 atoms): 21 to 47 s each on 4 vCPUs (AMD EPYC).", "CCSD(T) in a triple-zeta basis, and MP2 in a quadruple-zeta one, in the DFT code (15 atoms): 230 s on 16 vCPUs (AMD EPYC).", "CCSD(T) in a triple-zeta basis, and MP2 in a quadruple-zeta one, in the DFT code (3 atoms): 15 s on 4 vCPUs (AMD EPYC).", "CCSD(T) in a triple-zeta basis, and MP2 in a quadruple-zeta one, in the DFT code (12 atoms): 94 s on 8 vCPUs (AMD EPYC).", "PBE0-D3(BJ) single points of the two unrelaxed fragments, in the DFT code (3 atoms): 7 s on 4 vCPUs (AMD EPYC)."]}